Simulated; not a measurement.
{"formula": "TiSnO3", "space_group": "R-3", "property": "vacancy", "of": {"defect": "Sn vacancy", "charge": 0}, "method": {"name": "r²SCAN+rVV10 supercell, relaxed in a fixed cell", "program": "dft", "known_error": "In 25 pure metals the vacancy's energy was 0.3 eV from the measured one on average and up to 1.1 eV off, and five vacancies other than O's in compounds with a gap were 0.2 to 1.1 eV too low; no alloy or metallic compound was checked, and of magnetic compounds only two oxides, whose O vacancies were 0.3 and 0.9 eV too high."}, "notes": ["It is in a supercell of 70 atoms that repeats every 10.3 Å.", "Only the neutral defect was calculated, though in a crystal with a gap a charged one may cost less.", "The values leave out spin–orbit coupling.", "The remaining notes are on the crystal's structure and ground state.", "The gap in r²SCAN+rVV10 is typically 20 to 30% too narrow, by our tests."], "caution": "Some of these results are doubtful; see the notes after them.", "structure": {"cell": {"a": 5.061, "c": 20.541}, "sites": [["Ti", "6c", 0, 0, 0.1701], ["Sn", "6c", 0, 0, 0.393], ["O", "18f", 0.0012, 0.3554, 0.5519]], "relaxed_in": "r²SCAN+rVV10", "starting_structure": "a calculated one from the Materials Project"}, "values": {"formation_energy_with_its_atom_put_in_its_element_eV": 2.55, "the_same_with_no_atom_moved_eV": 4.42, "element_as": "grey Sn (space group Fd-3m)", "change_of_net_moment_muB": 0.0}, "ground_state": {"method": "r²SCAN+rVV10", "program": "dft", "energy_above_hull_meV_per_atom": 27, "magnetic_order": "none"}, "notes_on_the_results": {"notes": ["Relaxing moves the nearest atoms: 3 O by 0.15 Å outwards.", "The crystal's gap in r²SCAN+rVV10 is 1.23 eV, and the vacancy leaves 2.0 holes in the valence band or near it. Electrons or holes crowd the band of so small a cell, and an estimate of that, 0.92 eV, has been taken off the energy. Even so, the vacancy's energy can lie 0.5 eV from a lone one's.", "Many real oxides, nitrides and halides trap a hole on one or two anions beside a cation's vacancy, and a functional without exact exchange tends to spread it. So such a vacancy's empty levels may lie much deeper in the gap, and nothing here shows that it is a shallow acceptor.", "A learned potential (PET-OMat) gave DFT its first guess, and found no other low minimum by pushing the atoms around this vacancy. A further starting structure for DFT had a new bond between two of the vacancy's anions. That gave no clearly lower form. Also relaxed: the same site from a starting structure with bonded anions, 4.02 eV higher (its largest move is O's 0.91 Å and its shortest new contact is O–O at 1.42 Å).", "The crystal lies above a mixture that has elemental Sn, so Sn's chemical potential in it may be above the element's, which would raise the energy by as much."]}, "run_times": {"this_property": ["The learned potential PET-OMat, relaxations of a supercell with a vacancy (69 atoms, 1 defect position): 92 s on 16 vCPUs (AMD EPYC).", "r²SCAN+rVV10 relaxation in a fixed cell, 3 runs (9 k-points): from 34 s (69 atoms, 6 steps) to 64 s (69 atoms, 10 steps) on 16 vCPUs (AMD EPYC), summing to 2.5 min.", "r²SCAN+rVV10 single point, 6 runs (69 atoms): from 20 s (9 k-points) to 51 s (9 k-points, spin-polarised) on 16 vCPUs (AMD EPYC), summing to 3.7 min.", "r²SCAN+rVV10 single point, 2 runs (10 atoms): 6 s (63 k-points) and 8 s (189 k-points) on 4 vCPUs (AMD EPYC).", "Together these used 2.1 vCPU-hours.", "Its runs, timed or not, include those on the perfect crystal, but not any shared ones behind its element's energy."]}}